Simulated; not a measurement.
{"reaction": "La(OEt)3 → LaH(OEt)2 + MeCHO", "what": "β-Hydride elimination from OEt in triethoxolanthanum, in the gas", "ligands": {"OEt": "ethoxo"}, "about": "Each species is calculated as one uncharged molecule in vacuum, in its lowest form found, whatever its form in a real solid, liquid or vapour. Molecules are chosen to fill series, and some have never been made.", "series": ["β-Hydride elimination from OEt in M(OEt)3, in the gas", "β-Hydride elimination from X in LaX3, in the gas"], "method": {"program": "The DFT code, in Gaussian basis sets, with all electrons and scalar relativity (X2C).", "structures": "Shapes, conformers and spins were searched with the learned potential OrbMol-v2. The lowest few of each spin were then relaxed in PBE0-D3(BJ), which also gave the harmonic vibrations. That used x2c-TZVPPall on C and H, and the energies' basis on other atoms.", "energies": "Single points on those structures, each with a search for lower electronic states, in x2c-TZVPPall (quadruple zeta from K on) with added diffuse functions, and with no counterpoise correction. Open shells are unrestricted, and so is a singlet where that lowers it. Each species has the spin that is lowest in ωB97M-V, which is the main method. ωB97M(2) is a double hybrid.", "CCSD(T)": "On restricted Hartree–Fock orbitals, in x2c-TZVPPall, plus MP2's change on going to x2c-QZVPPall with added diffuse functions. Hf to Hg instead have cc-pwCVTZ-PP and cc-pwCVQZ-PP, with core potentials. The valence is correlated, with any shells just under it, and the rest is frozen. It isn't extrapolated to a complete basis.", "thermal_terms": "An ideal gas at 1 bar, of rigid rotors with PBE0-D3(BJ)'s unscaled harmonic vibrations. The entropy of modes under about 100 cm⁻¹ is damped by Grimme's formula. Only one conformer counts, so entropies and free energies of floppy molecules are rough. All the methods share these terms, and the spin–orbit shift.", "charges_and_bond_orders": "Intrinsic charges and spin populations come from the DFT code's own form of intrinsic atomic orbitals, and bond orders are Wiberg–Mayer indices in similar orbitals.", "spin_orbit_coupling": "Its shift is that of self-consistent two-component PBE0, in a triple-zeta basis with spin–orbit core potentials on heavy atoms. A light degenerate radical has its first-order lowering instead, and a free F, Cl or Br atom has its hydride's shift plus that lowering (an atom's from the DFT code's built-in PBE atom)."}, "check_against_measurements": "This kind of step is unchecked, as the check had no such case. On 16 measured enthalpies of reductive elimination (of H2, CH4, SiH4 or a halogen, mostly from groups 13 and 14), ωB97M-V is off by a mean of 11 kJ/mol (3.7%), and passes the marks that were set beforehand.", "check_of_the_search": "Of 139 random reactions that were searched again, with 2.5 times the effort and other random starts, 0 of 263 species and 2 of 32 saddles came out over 4 kJ/mol lower. The largest fall in a barrier was 41 kJ/mol (13%). The reaction enthalpies moved by a mean of 0.1 kJ/mol (0.04%). That leaves out 1 whose repeat hadn't ended.", "products_less_reactants": {"enthalpy_at_298_K_kJ_per_mol": {"ωB97M-V": 241.2, "PBE0-D3(BJ)": 247.8, "r²SCAN-D4": 246.9, "ωB97M(2)": 244.1, "CCSD(T)": 242.9}, "agreement": "The 5 values agree on its sign. They span 7 kJ/mol, or 3% of ωB97M-V's.", "its_parts_kJ_per_mol": {"ωB97M-V electronic energy": 264.5, "spin–orbit shift": -0.1, "PBE0-D3(BJ) zero-point energy": -24.1, "heating to 298 K": 0.9}, "PBE0-D3(BJ)_entropy_at_298_K_J_per_mol_K": 164, "ωB97M-V_Gibbs_energy_at_1_bar_kJ_per_mol": {"298 K": 192, "500 K": 156, "700 K": 118}, "D3(BJ)_dispersion's_part_of_PBE0's_value_kJ_per_mol": 6.9}, "barrier": {"path": "One step, in the reactant's spin, in which a hydrogen moves from the ligand's β carbon to the centre, through a four-membered ring. No other mechanism was searched, and one may be faster.", "no_result": "In 32 tries the learned potential OrbMol-v2 found no saddle point that joins these reactants and products. That doesn't show that there is none."}, "species": [{"species": "La(OEt)3", "name": "triethoxolanthanum", "formula": "C6H15LaO3", "spin": "singlet", "starts_relaxed": {"by the learned potential": 56, "by DFT, until clearly higher": 3}, "in_PBE0-D3(BJ)": {"bonds_to_the_centre": [{"ligand": "OEt", "count": 3, "distances_Å": {"La–O": 2.143}, "bond_order": 1.0, "relaxed_force_constant_N_per_m": 229, "ligand's_intrinsic_charge_e": -0.41}], "angles_degrees": {"O–La–O": [111, 113]}, "centre's_charge_e": {"intrinsic": 1.24, "Bader": 2.15}, "dipole_moment_D": 2.75, "highest_filled_level_eV": -6.98, "orbital_gap_eV": 5.83, "zero_point_energy_kJ_per_mol": 544.5, "entropy_at_298_K_J_per_mol_K": 560, "strongest_harmonic_infrared_bands_[cm⁻¹,km/mol]": [[354, 222], [920, 146], [1165, 1052], [2974, 397], [3117, 242]], "atoms_Å": "La 0.000 0.000 0.000; C -1.637 0.452 3.796; C -1.375 1.582 2.819; O -0.866 1.114 1.613; H -2.048 0.832 4.735; H -0.711 -0.083 4.020; H -2.348 -0.261 3.373; H -2.310 2.132 2.641; H -0.674 2.298 3.271; C -2.149 -3.336 1.381; C -1.281 -3.270 0.140; O -0.801 -1.986 -0.090; H -3.006 -2.666 1.283; H -2.521 -4.350 1.547; H -1.580 -3.030 2.262; H -1.862 -3.611 -0.729; H -0.442 -3.973 0.245; C 3.835 -1.119 1.238; C 3.513 -0.062 0.200; O 2.145 0.051 -0.018; H 4.913 -1.200 1.396; H 3.460 -2.094 0.919; H 3.368 -0.870 2.194; H 4.022 -0.314 -0.742; H 3.924 0.904 0.527"}}, {"species": "LaH(OEt)2", "name": "diethoxohydridolanthanum", "formula": "C4H11LaO2", "spin": "singlet", "starts_relaxed": {"by the learned potential": 32, "by DFT, until clearly higher": 3}, "in_PBE0-D3(BJ)": {"bonds_to_the_centre": [{"ligand": "H", "count": 1, "distances_Å": {"La–H": 2.156}, "bond_order": 0.83, "relaxed_force_constant_N_per_m": 89, "ligand's_intrinsic_charge_e": -0.4}, {"ligand": "OEt", "count": 2, "distances_Å": {"La–O": 2.113}, "bond_order": 1.09, "relaxed_force_constant_N_per_m": 249, "ligand's_intrinsic_charge_e": -0.36}], "angles_degrees": {"H–La–O": [109], "O–La–O": [112]}, "centre's_charge_e": {"intrinsic": 1.12, "Bader": 2.06}, "dipole_moment_D": 4.51, "highest_filled_level_eV": -5.84, "orbital_gap_eV": 4.54, "zero_point_energy_kJ_per_mol": 374.6, "entropy_at_298_K_J_per_mol_K": 461, "strongest_harmonic_infrared_bands_[cm⁻¹,km/mol]": [[226, 227], [399, 289], [1157, 433], [1176, 594], [1274, 502]], "atoms_Å": "La 0.000 0.000 0.000; H -1.452 -1.391 -0.780; C 1.099 2.988 -2.622; C -0.166 2.986 -1.789; O -0.252 1.857 -0.976; H 1.149 3.879 -3.253; H 1.134 2.109 -3.269; H 1.983 2.973 -1.980; H -0.198 3.890 -1.166; H -1.042 3.029 -2.450; C 3.424 -0.642 -2.211; C 3.200 -1.128 -0.794; O 1.932 -0.789 -0.324; H 3.326 0.445 -2.264; H 2.688 -1.084 -2.886; H 4.421 -0.915 -2.564; H 3.326 -2.218 -0.754; H 3.965 -0.698 -0.133"}}, {"species": "MeCHO", "name": "acetaldehyde", "formula": "C2H4O", "smiles": "CC=O", "spin": "singlet"}], "run_times": ["search over shapes, conformers and spins, with the learned potential OrbMol-v2, 3 runs (7 to 25 atoms): 18 to 206 s each on 4 vCPUs (AMD EPYC).", "PBE0-D3(BJ) relaxations and vibrations, in the DFT code (25 atoms): 814 s on 16 vCPUs (AMD EPYC).", "single points in four functionals, with PBE0's charges and bond orders, in the DFT code (25 atoms): 167 s on 16 vCPUs (AMD EPYC).", "PBE0-D3(BJ) relaxations and vibrations, in the DFT code (18 atoms): 582 s on 8 vCPUs (AMD EPYC).", "single points in four functionals, with PBE0's charges and bond orders, in the DFT code (18 atoms): 179 s on 8 vCPUs (AMD EPYC).", "PBE0-D3(BJ) relaxations and vibrations, in the DFT code (7 atoms): 23 s on 4 vCPUs (AMD EPYC).", "single points in four functionals, with PBE0's charges and bond orders, in the DFT code (7 atoms): 18 s on 4 vCPUs (AMD EPYC).", "PBE0 single points without and with spin–orbit coupling, in the DFT code, 2 runs (18 to 25 atoms): 11 to 26 s each on 8 vCPUs (AMD EPYC).", "CCSD(T) in a triple-zeta basis, and MP2 in a quadruple-zeta one, in the DFT code (25 atoms): 46 s on one H200.", "CCSD(T) in a triple-zeta basis, and MP2 in a quadruple-zeta one, in the DFT code (18 atoms): 391 s on 32 vCPUs (Intel Xeon).", "PBE0 single points without and with spin–orbit coupling, in the DFT code (7 atoms): 4 s on 4 vCPUs (AMD EPYC).", "CCSD(T) in a triple-zeta basis, and MP2 in a quadruple-zeta one, in the DFT code (7 atoms): 10 s on 4 vCPUs (AMD EPYC).", "search for the saddle point, with the learned potential OrbMol-v2 (25 atoms): 870 s on 4 vCPUs (AMD EPYC)."]}